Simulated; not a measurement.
{"formula": "HfZr3BN3", "space_group": "Pm-3m", "property": "plasma frequency and Fermi velocity", "method": {"name": "r²SCAN", "program": "The DFT code and BoltzTraP2 26.3.1", "known_error": "In our tests on 28 metals, its plasma frequencies missed the measured ones by 13% in the median and were mostly too high, most of all in the magnets Fe and FeSn, at 1.7 and 2.6 times the measured."}, "notes": ["BoltzTraP2 interpolated the bands from 204 irreducible k-points. The sums over the Fermi surface are at 300 K, without spin–orbit coupling. The plasma frequency is Drude's, unscreened. All electrons are taken to have one mean free path λ, which isn't calculated. Correlations that make electrons heavier are left out."], "structure": {"cell": {"a": 4.641}, "sites": [["Hf", "1a", 0, 0, 0], ["Zr", "3c", 0, 0.5, 0.5], ["B", "1b", 0.5, 0.5, 0.5], ["N", "3d", 0.5, 0, 0]], "relaxed_in": "r²SCAN", "starting_structure": "a calculated one, made by putting other elements into a structure from the Materials Project or the Crystallography Open Database and relaxing it with the learned potential PET-OMat"}, "values": {"plasma_frequency_eV": 5.43, "rms_fermi_velocity_1e5_m_per_s": 6.99, "resistivity_times_mean_free_path_1e-16_ohm_m2": 12.4}, "ground_state": {"method": "r²SCAN", "program": "dft", "energy_above_hull_meV_per_atom": 46, "magnetic_order": "none"}, "notes_on_the_results": {"notes": ["On their own k-mesh, these sums have 0.29 states per eV and atom at the Fermi level."]}, "run_times": {"this_property": ["r²SCAN single point with band energies, 3 runs (8 atoms, 500 k-points): from 5 s (bands at 40 k-points) to 13 s (bands at 204 k-points) on 4 vCPUs (AMD EPYC), summing to 24 s.", "r²SCAN single point with band energies, 2 runs (8 atoms, 500 k-points, bands at 320 k-points): 7 to 11 s each on 16 vCPUs (AMD EPYC).", "BoltzTraP2, band interpolation and Boltzmann transport, 3 runs (8 atoms, 4 bands): from 9 s (40 irreducible k-points) to 9 s (204 irreducible k-points) on 4 vCPUs (AMD EPYC), summing to 27 s.", "Together these used 8.2 vCPU-minutes."]}}